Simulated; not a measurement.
{"formula": "Cu7Ag", "space_group": "Fm-3m", "property": "phonon spectrum", "method": {"name": "harmonic phonons by finite displacements in r²SCAN", "program": "The DFT code for the forces and phonopy 4.13 for the interpolation, with our own scripts for the force constants and sums", "known_error": "In our tests on crystals that r²SCAN makes metals without moments, the entropy at 298 K was typically 2% from the measured one and at worst 13% too low (13 crystals), the highest optical frequency at Γ, without any longitudinal shift, typically 4% and at worst 14% (14), and the zone's boundary wasn't tested."}, "notes": ["The force constants are from frozen waves at 6 distinct wavevectors, on a superlattice that is at least 14 Å across.", "The electrons are smeared by 0.15 eV, which weakens any anomaly that comes from the Fermi surface.", "The sums over the modes are given whether or not the crystal survives to each temperature, and leave out anharmonicity, thermal expansion and the electrons' part.", "The k-points can move a metal's low modes far: in our tests a denser mesh raised one by half in one metal, and made a large imaginary one real in another.", "An instability that the Fermi surface causes between the calculated wavevectors could be missed, as could a weak one to a uniform strain.", "The Debye temperature is that of a Debye spectrum with the same mean frequency, and can lie far from the usual one, which rests on the sound waves.", "The dispersion's lines are in the reciprocal axes of the conventional cell, and run from Γ up to the wave that doubles the primitive cell. A point with * is interpolated, which is least sure for the lowest branches, and can make a real mode imaginary."], "structure": {"cell": {"a": 7.315}, "sites": [["Cu", "4a", 0, 0, 0], ["Cu", "24d", 0, 0.25, 0.25], ["Ag", "4b", 0.5, 0.5, 0.5]], "relaxed_in": "r²SCAN", "starting_structure": "an ordered model of a disordered alloy, made by putting other elements into a structure from the Materials Project or the Crystallography Open Database and relaxing it with the learned potential PET-OMat"}, "values": {"has_imaginary_modes": false, "highest_frequency_cm-1": 265, "optical_frequencies_at_gamma_cm-1": [92, 92, 92, 97, 97, 119, 119, 119, 152, 152, 152, 186, 186, 186, 215, 215, 215, 215, 265, 265, 265], "frequencies_at_zone_boundary_cm-1": {"L": [73, 73, 74, 74, 120, 120, 127, 132, 132, 146, 146, 148, 155, 175, 177, 179, 188, 188, 200, 205, 205, 225, 252, 252], "X": [97, 103, 103, 112, 112, 113, 113, 117, 144, 146, 155, 164, 164, 169, 174, 184, 186, 186, 187, 204, 204, 221, 235, 235]}, "dispersion_cm-1": {"(ζ, 0, 0)": {"ζ = 0": [0, 0, 0, 92, 92, 92, 97, 97, 119, 119, 119, 152, 152, 152, 186, 186, 186, 215, 215, 215, 215, 265, 265, 265], "ζ = 1/4*": [33, 33, 50, 95, 95, 97, 101, 104, 118, 122, 122, 151, 152, 152, 186, 187, 187, 212, 212, 212, 212, 261, 262, 262], "ζ = 1/2": [64, 64, 97, 97, 99, 99, 118, 120, 124, 130, 130, 149, 151, 151, 185, 190, 190, 204, 204, 205, 205, 250, 254, 254], "ζ = 3/4*": [91, 91, 97, 102, 102, 117, 128, 128, 133, 137, 147, 151, 157, 157, 184, 189, 192, 192, 193, 200, 200, 233, 242, 242], "ζ = 1": [97, 103, 103, 112, 112, 113, 113, 117, 144, 146, 155, 164, 164, 169, 174, 184, 186, 186, 187, 204, 204, 221, 235, 235]}, "(ζ, ζ, 0)": {"ζ = 0": [0, 0, 0, 92, 92, 92, 97, 97, 119, 119, 119, 152, 152, 152, 186, 186, 186, 215, 215, 215, 215, 265, 265, 265], "ζ = 1/4*": [27, 47, 78, 95, 96, 103, 104, 107, 122, 124, 127, 147, 151, 154, 184, 187, 189, 209, 209, 211, 211, 256, 259, 261], "ζ = 1/2": [55, 90, 102, 104, 108, 114, 121, 127, 134, 136, 142, 147, 151, 163, 180, 192, 192, 195, 199, 200, 202, 235, 243, 252], "ζ = 3/4*": [80, 109, 109, 112, 113, 116, 122, 125, 130, 139, 151, 160, 171, 173, 178, 179, 182, 184, 194, 200, 218, 220, 227, 240], "ζ = 1": [97, 103, 103, 112, 112, 113, 113, 117, 144, 146, 155, 164, 164, 169, 174, 184, 186, 186, 187, 204, 204, 221, 235, 235]}, "(ζ, ζ, ζ)": {"ζ = 0": [0, 0, 0, 92, 92, 92, 97, 97, 119, 119, 119, 152, 152, 152, 186, 186, 186, 215, 215, 215, 215, 265, 265, 265], "ζ = 1/8*": [21, 21, 51, 93, 93, 100, 100, 100, 120, 121, 121, 151, 151, 153, 185, 187, 187, 212, 213, 213, 214, 261, 263, 263], "ζ = 1/4*": [41, 41, 91, 91, 98, 107, 107, 121, 123, 128, 128, 147, 147, 156, 183, 188, 188, 204, 209, 209, 209, 250, 259, 259], "ζ = 3/8*": [59, 59, 84, 84, 115, 115, 126, 132, 134, 134, 144, 144, 149, 158, 180, 189, 189, 192, 203, 206, 206, 234, 254, 254], "ζ = 1/2": [73, 73, 74, 74, 120, 120, 127, 132, 132, 146, 146, 148, 155, 175, 177, 179, 188, 188, 200, 205, 205, 225, 252, 252]}}, "density_of_states": {"bin_width_cm-1": 20, "percent_of_modes": [0, 0, 1, 3, 8, 12, 17, 11, 8, 17, 9, 5, 7, 0]}, "mean_frequency_cm-1": 157, "mean_frequency_by_element_cm-1": {"Cu": 158, "Ag": 157}, "debye_temperature_of_the_mean_frequency_K": 302, "widest_gap_cm-1": 0, "zero_point_energy_meV_per_atom": 29.3, "vibrational_free_energy_meV_per_atom": {"50 K": 29, "100 K": 25, "200 K": 6, "298 K": -24, "600 K": -159, "1000 K": -399}, "vibrational_entropy_J_per_K_mol_atoms": {"50 K": 2.8, "100 K": 11.0, "200 K": 24.7, "298 K": 33.9, "600 K": 50.9, "1000 K": 63.5}, "isochoric_heat_capacity_J_per_K_mol_atoms": {"50 K": 7.0, "100 K": 16.5, "200 K": 22.3, "298 K": 23.7, "600 K": 24.6, "1000 K": 24.8}, "isochoric_specific_heat_at_298_K_J_per_g_K": 0.343, "mean_on_site_force_constant_N_per_m": {"Cu": 102, "Ag": 181}, "rms_displacement_along_one_axis_at_298_K_Å": {"Cu": 0.087, "Ag": 0.073}, "rms_displacement_along_one_axis_at_0_K_Å": {"Cu": 0.044, "Ag": 0.035}}, "ground_state": {"method": "r²SCAN", "program": "dft", "energy_above_hull_meV_per_atom": 71, "magnetic_order": "none"}, "notes_on_the_results": {"notes": ["The zone's boundary is listed only where a wave doubles the cell. The softest mode there has 63% of its kinetic energy on Cu and 37% on Ag, and moves the atoms mostly across the wavevector.", "The spectrum has no gap wider than 6 cm⁻¹.", "The remaining notes are on the crystal's structure and ground state.", "Another structure of this formula, one from OQMD in space group Pmmm, lies 20 meV per atom below the crystal."]}, "run_times": {"this_property": ["r²SCAN single point (8 atoms, 1,024 k-points): 13 s on 4 vCPUs (AMD EPYC).", "r²SCAN single point, 19 runs: from 32 s (8 atoms, 1,024 k-points) to 5.9 min (32 atoms, 256 k-points) on 16 vCPUs (AMD EPYC), summing to 56 min.", "phonopy, phonon spectrum and thermal properties from given force constants (8 atoms): 2 s on 4 vCPUs (AMD EPYC).", "phonopy, phonon density of states from given force constants (8 atoms): 3 s on 4 vCPUs (AMD EPYC).", "phonopy, phonon dispersion from given force constants (8 atoms): 2 s on 4 vCPUs (AMD EPYC).", "Together these used 15 vCPU-hours."]}}